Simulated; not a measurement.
{"formula": "ScZrIrCu", "space_group": "F-43m", "property": "relaxed structure and formation energy", "method": {"name": "r²SCAN", "program": "dft", "known_error": "On alloys and other crystals with few anions or none in our tests, it missed measured formation enthalpies by 0.05 eV per atom and volumes by 1.5% on average. Its competing phases and elements may have used any of our builds. Put on one zero, their energies agreed within 0.13 meV per atom in nine of ten, but about one magnetic run in fifty ended in another state."}, "notes": ["A learned potential took the relaxation's first steps, and DFT finished it. No distortion of lower symmetry was looked for, except any that an order of spins or orbitals brings, so the crystal may be unstable against one.", "The values with spin–orbit coupling rest on a further run, with no atom moved. All the others leave it out.", "The hull is built from a list of measured and predicted phases of these elements, in the same method. Most of those were relaxed by a learned potential and then loosely by DFT, which in a few left the potential's cell as it was.", "In our tests the cohesive energies of 22 transition metals missed by 0.4 eV per atom on average, and a compound carries its elements' errors in proportion.", "The states at the Fermi level are averaged over about 0.1 eV.", "The formation energy is relative to hcp Sc (ferromagnetic in r²SCAN, unlike the real metal; the moments lower that metal by about 40 meV per Sc atom), ω-Zr (lower in r²SCAN than its usual form), fcc Ir and fcc Cu.", "Our list of phases has no other structure of this formula, so none was compared."], "values": {"formation_energy_eV_per_atom": -0.66, "energy_above_hull_meV_per_atom": 31, "cohesive_energy_eV_per_atom": 5.84, "band_gap_eV": 0.0, "states_at_fermi_level_per_eV_per_atom": 0.72, "unenhanced_sommerfeld_coefficient_mJ_per_K2_per_mol_of_atoms": 1.69, "density_g_per_cm3": 9.46, "volume_Å3_per_atom": 17.21, "magnetic_order": "none", "formation_energy_with_spin_orbit_eV_per_atom": -0.659, "band_gap_with_spin_orbit_eV": 0.0, "states_at_fermi_level_with_spin_orbit_per_eV_per_atom": 0.72, "dimensions_of_bonding": 3, "is_polar": false, "nearest_neighbours_Å": {"Sc–Cu": 2.82, "Sc–Ir": 2.82, "Zr–Ir": 2.82}, "neighbours": {"Sc": "4 Ir at 2.82 Å, 4 Cu at 2.82 Å and 6 Zr at 3.25 Å", "Zr": "4 Ir at 2.82 Å, 4 Cu at 2.82 Å and 6 Sc at 3.25 Å", "Ir": "4 Sc at 2.82 Å, 4 Zr at 2.82 Å and 6 Cu at 3.25 Å", "Cu": "4 Sc at 2.82 Å, 4 Zr at 2.82 Å and 6 Ir at 3.25 Å"}, "lowest_mixture_of_other_formulas": [{"formula": "Sc2IrCu", "space_group": "Fm-3m", "share_of_atoms": 0.5, "formation_energy_eV_per_atom": -0.741, "structure_is_from": "the Materials Project"}, {"formula": "Zr2IrCu", "space_group": "P2_1/m", "share_of_atoms": 0.5, "formation_energy_eV_per_atom": -0.639, "structure_is_from": "Alexandria"}], "energy_above_that_mixture_meV_per_atom": 31}, "structure": {"cell": {"a": 6.505}, "sites": [["Sc", "4a", 0, 0, 0], ["Zr", "4b", 0.5, 0.5, 0.5], ["Ir", "4c", 0.25, 0.25, 0.25], ["Cu", "4d", 0.75, 0.75, 0.75]], "relaxed_in": "r²SCAN", "before_relaxation": {"source": "a calculated one from the Alexandria database", "space_group": "F-43m", "cell": {"a": 6.548}, "sites": [["Sc", "4a", 0, 0, 0], ["Zr", "4b", 0.5, 0.5, 0.5], ["Ir", "4c", 0.25, 0.25, 0.25], ["Cu", "4d", 0.75, 0.75, 0.75]]}}, "notes_on_the_results": {"notes": ["No lower state came from starting with parallel or opposed spins."]}, "run_times": {"relaxation_and_ground_state": ["The learned potential PET-MAD, first guess at the structure, which DFT may not use (4 atoms): 18 s on 4 vCPUs (AMD EPYC).", "r²SCAN single point, 12 runs: from 5 s (4 atoms, 8×8×8 k-mesh, light settings) to 21 s (8 atoms, 256 k-points, spin-polarised, light settings) on 4 vCPUs (AMD EPYC), summing to 2.1 min.", "r²SCAN relaxation, 2 runs (4 atoms, 4 steps): 9 s (8×8×8 k-mesh) and 16 s (15×15×15 k-mesh) on 4 vCPUs (AMD EPYC).", "r²SCAN single point with band energies (4 atoms, 9×9×9 k-mesh, bands at 108 k-points): 9 s on 4 vCPUs (AMD EPYC).", "r²SCAN single point with density of states (4 atoms, 2,000 k-points): 10 s on 4 vCPUs (AMD EPYC).", "r²SCAN+SOC single point with density of states (4 atoms, 2,000 k-points): 12 s on 16 vCPUs (AMD EPYC).", "Together these used 16 vCPU-minutes."]}}